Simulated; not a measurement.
{"formula": "Ag2Zn4Al3", "space_group": "P3m1", "property": "electric field gradients and quadrupole couplings", "method": {"name": "r²SCAN", "program": "dft", "known_error": "In our tests on 74 crystals, 83 quadrupole couplings of various elements lay typically 10% from the measured ones, and within 25% four times in five, though small ones can be far off."}, "notes": ["The gradients are for atoms at rest. Vzz is the tensor's principal value of largest size. A coupling is the size of eQVzz/h, for the isotope's tabulated quadrupole moment Q (Stone, IAEA, INDC(NDS)-0833, 2021). A site's number counts its element's sites in the structure's order."], "caution": "Some of these results are doubtful; see the notes after them.", "values": {"sites": {"Ag1": {"Vzz_1e21_V_per_m2": 3.47, "asymmetry": 0.0}, "Ag2": {"Vzz_1e21_V_per_m2": 4.36, "asymmetry": 0.0}, "Zn1": {"Vzz_1e21_V_per_m2": -1.23, "asymmetry": 0.0, "isotope": "67Zn", "quadrupole_coupling_size_MHz": 3.63, "highest_NQR_line_MHz": 1.09}, "Zn2": {"Vzz_1e21_V_per_m2": -1.29, "asymmetry": 0.0, "isotope": "67Zn", "quadrupole_coupling_size_MHz": 3.8, "highest_NQR_line_MHz": 1.14}, "Zn3": {"Vzz_1e21_V_per_m2": -1.49, "asymmetry": 0.0, "isotope": "67Zn", "quadrupole_coupling_size_MHz": 4.39, "highest_NQR_line_MHz": 1.32}, "Zn4": {"Vzz_1e21_V_per_m2": -2.14, "asymmetry": 0.0, "isotope": "67Zn", "quadrupole_coupling_size_MHz": 6.31, "highest_NQR_line_MHz": 1.89}, "Al1": {"Vzz_1e21_V_per_m2": -0.01}, "Al2": {"Vzz_1e21_V_per_m2": -0.16, "asymmetry": 0.0, "Vzz_axis": "along c", "isotope": "27Al", "quadrupole_coupling_size_MHz": 0.566, "highest_NQR_line_MHz": 0.17}, "Al3": {"Vzz_1e21_V_per_m2": 0.31, "asymmetry": 0.0, "Vzz_axis": "along c", "isotope": "27Al", "quadrupole_coupling_size_MHz": 1.1, "highest_NQR_line_MHz": 0.329}}}, "structure": {"cell": {"a": 2.836, "c": 20.452}, "sites": [["Ag", "1a", 0, 0, 0], ["Ag", "1a", 0, 0, 0.2198], ["Zn", "1a", 0, 0, 0.3482], ["Zn", "1a", 0, 0, 0.5674], ["Zn", "1b", "1/3", "2/3", 0.6726], ["Zn", "1b", "1/3", "2/3", 0.8903], ["Al", "1a", 0, 0, 0.7822], ["Al", "1b", "1/3", "2/3", 0.1105], ["Al", "1b", "1/3", "2/3", 0.4573]], "relaxed_in": "r²SCAN", "starting_structure": "a calculated one from the Alexandria database"}, "ground_state": {"method": "r²SCAN", "program": "dft", "energy_above_hull_meV_per_atom": 94, "magnetic_order": "none"}, "notes_on_the_results": {"notes": ["At Al1, a coarser mesh of k-points changes the gradient by 209%.", "At Al3, a coarser mesh of k-points changes the gradient by 6%.", "By Löwdin's projections, Al1's p orbital along the axis of Vzz holds 1.13 electrons, and the two across it 0.78 each on average; Al2's p orbital along the axis of Vzz holds 0.99 electrons, and the two across it 0.76 each on average; Al3's p orbital along the axis of Vzz holds 1.09 electrons, and the two across it 0.77 each on average. These counts move charge from anions to cations, so they compare only between sites with like neighbours, and to about 0.03 electron. In our tests such counts followed large changes of a gradient, but not always those of about 10%.", "At Ag1, Ag2, Zn1, Zn2, Zn3 and Zn4, a coarser mesh of k-points may change the gradient by up to a quarter, or by 0.04 × 10²¹ V/m² where it is small.", "At Al1 the asymmetry comes out as 0.00, with Vzz along c, and 27Al's coupling and highest NQR line as 0.03 and 0.009 MHz. Only Vzz is given as a value, and it shows only that the gradient is near zero, since in a metal so small a one may be mostly the k-mesh's noise."]}, "run_times": {"this_property": ["r²SCAN single point with electric field gradients, 2 runs (9 atoms): 38 s (1,800 k-points) and 47 s (3,364 k-points) on 16 vCPUs (Intel Xeon).", "r²SCAN single point (9 atoms, 867 k-points): 91 s on 4 vCPUs (Intel Xeon).", "Together these used 29 vCPU-minutes."]}}